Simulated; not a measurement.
{"formula": "NaPO3", "space_group": "P2_1/c", "property": "effective masses", "method": {"name": "r²SCAN without spin–orbit coupling or phonons, as the bare bands' conductivity masses, averaged over each edge's carriers at 300 K", "program": "The DFT code and BoltzTraP2 26.3.1", "known_error": "We have no test on bands as narrow as its holes', whose masses depend strongly on the functional, and whose real carriers often hop as small polarons, while in our tests the electrons' masses of 12 semiconductors were 8% off HSE06's."}, "notes": ["A carrier's mass is the harmonic mean over directions.", "The distance to the next band is the least at one k-point, among the states within 0.1 eV of the edge.", "Values are capped at 50 mₑ. A heavier mass is only rough, and the interpolation's noise can make it far too light.", "Coordinates of k are in the reciprocal axes of the conventional cell.", "The remaining notes are on the crystal's structure and ground state.", "A real form can lie above another if it is made at high pressure or temperature. DFT can also misrank two forms, as r²SCAN puts rutile above anatase, and hcp Co above bcc.", "The gap in r²SCAN is typically 20 to 30% too narrow, by our tests."], "caution": "The crystal's structure or ground state is in some doubt; see the notes after the results.", "structure": {"cell": {"a": 6.947, "b": 6.165, "c": 13.726, "beta": 118.45}, "sites": [["Na", "4e", -0.0011, 0.1296, 0.1294], ["Na", "4e", 0.255, 0.1202, 0.493], ["P", "4e", 0.2227, 0.6364, 0.2152], ["P", "4e", 0.4275, 0.6259, 0.6093], ["O", "4e", 0.0731, 0.7071, 0.7279], ["O", "4e", 0.1259, 0.0171, 0.6198], ["O", "4e", 0.238, 0.0258, 0.0554], ["O", "4e", 0.3477, 0.5073, 0.3302], ["O", "4e", 0.4268, 0.7369, 0.7159], ["O", "4e", 0.4528, 0.7057, 0.039]], "relaxed_in": "r²SCAN", "starting_structure": "a measured one from the Crystallography Open Database"}, "values": {"electron_mass_mₑ": 0.53, "electron_density_of_states_mass_mₑ": 0.52, "effective_density_of_conduction_states_at_300_K_per_cm3": 9.5e+18, "conduction_bottom_at": "Γ", "distance_to_the_next_conduction_band_eV": 0.94, "hole_mass_mₑ": 9.5, "hole_masses_by_direction_mₑ": {"along b": 4.0, "at 28° from the normal to the bc plane": 17, "at 8° from [10−1]": "over 50"}, "hole_density_of_states_mass_mₑ": 11, "effective_density_of_valence_states_at_300_K_per_cm3": 8.8e+20, "valence_top_at": "near k = (0.18, 0, −0.41)", "distance_to_the_next_valence_band_eV": 0.0}, "ground_state": {"method": "r²SCAN", "program": "dft", "energy_above_hull_meV_per_atom": 10, "magnetic_order": "none"}, "notes_on_the_results": {"notes": ["The valence band comes within 0.02 eV of its top at Γ too.", "Holes, whose edge lies at a point near k = (0.18, 0, −0.41): 4.02 mₑ along b, 17.4 at 28° from the normal to the bc plane and 100 at 8° from [10−1], with a harmonic mean of 9.49. Their band comes within 0.02 eV of that edge at Γ, where the gap counts as direct. Their density-of-states mass, with all bands and valleys, is 10.8 mₑ. At the edge's own wavevector, the next band lies 0.05 eV lower. Among the states within 0.1 eV of the edge, that vertical distance falls to zero.", "The remaining notes are on the crystal's structure and ground state.", "The crystal lies 10 meV per atom above another structure of this formula, one from the Materials Project in space group P-1."]}, "run_times": {"this_property": ["r²SCAN single point with band energies, 6 runs (40 atoms, 18 k-points): from 11 s (bands at 12 k-points) to 1.9 min (bands at 320 k-points) on 16 vCPUs (Intel Xeon), summing to 6.0 min.", "r²SCAN single point with band energies (40 atoms, 18 k-points, bands at 1 k-point): 18 s on 4 vCPUs (Intel Xeon).", "BoltzTraP2, band interpolation and Boltzmann transport (40 atoms, 10 bands, 409 irreducible k-points): 20 s on 4 vCPUs (AMD EPYC).", "Together these used 98 vCPU-minutes."]}}